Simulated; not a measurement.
{"formula": "Sr10MgRu4O20", "space_group": "I4/m", "property": "lattice thermal conductivity", "of": {"temperature_K": 300}, "method": {"name": "the phonons' Boltzmann equation with three-phonon, four-phonon and isotope scattering but none by spins, and wave-like tunnelling between branches, on forces from r²SCAN", "program": "The DFT code, phono3py 4.13 and FourPhonon 1.3, with our own scripts for the force constants", "known_error": "In our test of r²SCAN near 300 K on 44 crystals that are bonded in three dimensions, it lay typically 13% above single crystals' measured values and 50% above polycrystals', and one in ten was off by a factor of 2. None of those was a metal or a magnet, or held hydrogen."}, "notes": ["The crystal is taken as perfectly ordered, and any mixing of its elements on one kind of site, as in a solid solution, would usually lower the conductivity, and greatly if their masses differ widely.", "The conductivity is a mean over directions, for the perfect lattice as it is at 0 K, whether or not that survives to this temperature.", "The force constants were fitted to the forces in 42 randomly displaced supercells, with Born charges found by perturbation theory with PBEsol+U, on the crystal as relaxed in that, with a U of 3.5 eV on Ru.", "The forces are those of the antiferromagnetic state that was calculated, at 0 K. Heat that the spins carry is left out, and so is their scattering of phonons. That scattering would lower the lattice's part, above all where the spins are disordered. In our test at 300 K, MnF₂, MnO and MnTe, and NiO and Fe₂O₃ with a U, came out at 0.7 to 1.4 times their measured conductivities, but Cr₂O₃ at 3.4 times.", "The strongest bonds set the cubic forces' share, which says little of a loosely held atom.", "The carriers' medians are weighted by the heat that each mode carries, and that of the free path needn't be the product of the other two. These medians follow whichever modes still carry the heat, so more scattering can raise them.", "Branches are counted from the lowest at each wavevector.", "The phonons' mesh has 150 wavevectors, and a listed mode's share of the heat is that of all its equivalent wavevectors together. The modes nearest Γ also stand for the longer waves that the mesh misses, so their shares, and those of the lowest frequencies, depend on the mesh.", "Tunnelling between branches is in the conductivity, and is left out of the shares of the heat and of the medians.", "This cell is nearly made up of copies of a smaller one, whose branches it folds together, so tunnelling's share isn't settled. In our test, on structures that a learned potential relaxed and with its forces, practically pure MgO, Si and AlN in cells of 16 to 64 atoms got 11 to 25% less conductivity than in their own cells, and up to 22% of it counted as tunnelling, against under 1%.", "An element's sites are numbered in the order in which the structure lists them.", "The heat capacity and the diffusivity too are the vibrations' alone.", "Wavevectors q are in the reciprocal axes of the conventional cell.", "The remaining notes are on the crystal's structure and ground state.", "r²SCAN can choose the wrong magnetic order, or give one to a crystal that really has none."], "caution": "The crystal's structure or ground state is in some doubt; see the notes after the results.", "values": {"conductivity_W_per_m_K": 3.7, "conductivity_by_axis_W_per_m_K": {"a": 3.9, "b": 3.9, "c": 3.4}, "isotopically_pure_conductivity_W_per_m_K": 3.7, "conductivity_in_100_nm_grains_W_per_m_K": 2.7, "conductivity_by_axis_within_one_100_nm_grain_W_per_m_K": {"a": 2.9, "b": 2.9, "c": 2.3}, "frequency_below_which_heat_is_carried_in_100_nm_grains_cm-1": {"50%": 70, "90%": 305}, "percent_of_heat_by_the_lowest_three_branches_in_100_nm_grains": 67, "lattice_thermal_diffusivity_mm2_per_s": 1.5, "isochoric_heat_capacity_MJ_per_m3_K": 2.49, "heat_carriers": {"median_free_path_nm": 39, "median_speed_km_per_s": 3.4, "median_lifetime_ps": 9.7, "percent_of_heat_capacity_that_carries_half_the_heat": 0.38}, "frequency_below_which_heat_is_carried_cm-1": {"50%": 60, "90%": 183}, "percent_of_heat_by_frequency_cm-1": {"0 to 50": 37, "50 to 100": 43, "100 to 150": 7, "150 to 200": 4, "200 to 250": 2, "250 to 300": 0, "300 to 350": 1, "350 to 400": 1, "over 400": 4}, "percent_of_heat_by_branch": {"1": 27, "2": 22, "3": 28, "4": 2, "5": 0, "6": 1, "7 to 105": 20}, "modes_that_carry_the_most_heat": [{"branch": 3, "at": "q = (1/5, 0, 1/3)", "equivalent_wavevectors": 8, "frequency_cm-1": 74, "speed_km_per_s": 5.8, "lifetime_ps": 11, "percent_of_heat": 8.7}, {"branch": 1, "at": "q = (1/5, 0, 0)", "equivalent_wavevectors": 4, "frequency_cm-1": 26, "speed_km_per_s": 3.4, "lifetime_ps": 49, "percent_of_heat": 7.4}, {"branch": 3, "at": "q = (1/5, 0, 0)", "equivalent_wavevectors": 4, "frequency_cm-1": 49, "speed_km_per_s": 6.0, "lifetime_ps": 16, "percent_of_heat": 7.3}, {"branch": 3, "at": "q = (0, 0, 1/3)", "equivalent_wavevectors": 2, "frequency_cm-1": 60, "speed_km_per_s": 6.5, "lifetime_ps": 15, "percent_of_heat": 4.8}, {"branch": 2, "at": "q = (1/5, 0, 0)", "equivalent_wavevectors": 4, "frequency_cm-1": 26, "speed_km_per_s": 3.6, "lifetime_ps": 25, "percent_of_heat": 4.1}, {"branch": 1, "at": "q = (1/5, 0, 1/3)", "equivalent_wavevectors": 8, "frequency_cm-1": 39, "speed_km_per_s": 3.4, "lifetime_ps": 14, "percent_of_heat": 4.0}, {"branch": 3, "at": "q = (1/5, 1/5, 0)", "equivalent_wavevectors": 4, "frequency_cm-1": 67, "speed_km_per_s": 5.6, "lifetime_ps": 9.8, "percent_of_heat": 3.5}, {"branch": 3, "at": "q = (1/5, 1/5, 1/3)", "equivalent_wavevectors": 8, "frequency_cm-1": 85, "speed_km_per_s": 5.1, "lifetime_ps": 6.2, "percent_of_heat": 3.3}], "heat_capacity_weighted_anharmonic_linewidth_percent_of_frequency": 2.6, "cubic_forces_at_classical_thermal_displacements_percent_of_harmonic": 16, "four_phonon_percent_of_heat_carrying_phonons_scattering": 7, "tunnelling_percent_of_conductivity": null}, "structure": {"cell": {"a": 8.677, "c": 12.734}, "sites": [["Sr", "4e", 0, 0, 0.3535], ["Sr", "16i", 0.0971, 0.2926, 0.1468], ["Mg", "2a", 0, 0, 0], ["Ru", "8h", 0.199, 0.6006, 0], ["O", "4c", 0, 0.5, 0], ["O", "4e", 0, 0, 0.1662], ["O", "8h", 0.1009, 0.7923, 0], ["O", "8h", 0.2988, 0.3991, 0], ["O", "16i", 0.1016, 0.2988, 0.3399]], "relaxed_in": "r²SCAN", "starting_structure": "a guess, made by putting other elements into another crystal's structure, and relaxing or resizing it with learned potentials"}, "ground_state": {"method": "r²SCAN", "program": "dft", "energy_above_hull_meV_per_atom": 0, "magnetic_order": "antiferromagnetic"}, "notes_on_the_results": {"notes": ["The conductivity would be 6% higher without four-phonon scattering, and unchanged in the relaxation-time approximation.", "Our own correction for the longest sound waves, which phono3py's mesh samples poorly, gives 18% of the conductivity.", "The grains' walls are taken to scatter every phonon. The conductivity in grains includes 0.66 W/(m K) of tunnelling, which was calculated again with the walls' scattering added to the modes' widths. The values by axis within one grain include tunnelling.", "Tunnelling isn't calculated again for the mean values without four-phonon scattering and with one isotope of each element, but is held at 0.66 W/(m K).", "By the fitted force constants, the lowest optical mode at Γ is 84 cm⁻¹, with 64% of its kinetic energy on Sr (64% on Sr2) and 28% on O (16% on O5); and the lowest mode of the waves that double the cell, at q = (1/2, 1/2, 0), is 67 cm⁻¹, moving the atoms mostly perpendicular to c, with 93% of its kinetic energy on O (33% on O4 and 31% on O3). A mode can be low because its atoms are heavy, so these shares needn't show which atom is held most loosely.", "A separate calculation of its harmonic spectrum, by frozen waves, found no imaginary mode at its own wavevectors.", "The remaining notes are on the crystal's structure and ground state.", "Against the structure on which the magnetic orders were first compared, the lowest one's relaxation strains the crystal by up to 1.1%.", "Without a U, the gap in r²SCAN of a compound with moments on an open d shell can be several times too narrow.", "The ground state leaves out spin–orbit coupling, which is strong on Ru, and can change or remove the moments, and with them the order and any gap."]}, "run_times": {"this_property": ["Drawing of randomly displaced supercells: 3 s on 4 vCPUs (AMD EPYC).", "r²SCAN single point, 46 runs (spin-polarised): from 78 s (105 atoms, 12 k-points) to 21 min (175 atoms, 24 k-points) on 16 vCPUs, summing to 4.6 h.", "PBEsol+U single point, 8 runs (35 atoms, spin-polarised): from 7 s (3×3×3 k-mesh) to 97 s (128 k-points) on 16 vCPUs, summing to 4.4 min.", "PBEsol+U search for the lowest filling of the orbitals (35 atoms, 2×2×2 k-mesh, spin-polarised, light settings): 4.1 min on 4 vCPUs (Intel Xeon).", "PBEsol+U relaxation (35 atoms, 4×4×4 k-mesh, spin-polarised, 6 steps): 30 s on 16 vCPUs (AMD EPYC).", "PBEsol+U single point with band energies, 2 runs (35 atoms, 72 k-points, spin-polarised): 47 s (bands at 46 k-points) and 2.1 min (bands at 111 k-points) on 16 vCPUs (Intel Xeon).", "PBEsol+U DFPT permittivity and Born charges with their ground state (35 atoms, 72 k-points, further k-points of its own for the field's response, spin-polarised): 12 min on 16 vCPUs (Intel Xeon).", "phono3py and FourPhonon, phonon Boltzmann transport with three-phonon scattering and randomly sampled four-phonon processes, after a fit of force constants to given forces (35 atoms, 150 three-phonon q-points): 6.6 min on 16 vCPUs (Intel Xeon).", "Together these used 81 vCPU-hours."]}}